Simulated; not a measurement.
{"subject": "Diffusion of one Pt adatom on two layers of pseudomorphic Pt on Ru(0001)", "series": ["Adatoms on two layers of pseudomorphic Pt on Ru(0001), in which the adatom changes", "Pt adatoms on Ru(0001), with a pseudomorphic cap beneath them, in which the cap changes"], "substrate": "The cell has Pt₃₂Ru₄₈ and one adatom, in 10.79 × 10.79 Å at 60°, and is 24.0 Å high. It was cut from the hcp crystal (a = 2.697 Å in r²SCAN+rVV10, and r²SCAN+rVV10's c/a of 1.577), with close-packed rows along x, and its lowest 32 atoms are held. The added element's arrangement is a chosen model, begun on the sites that continue the metal's own stacking, and wasn't compared with others, such as mixed, clustered or misfitted ones. The clean slab was relaxed in each semilocal method, also from one random shake, which found nothing lower by over 0.02 eV. No other reconstruction was tried, whatever the real face does.", "method": {"r²SCAN+rVV10": "Plane-wave PAW in the DFT code, with a cutoff of 570 eV (the middle of a smooth one), 3 × 3 k-points centred on Γ, Gaussian smearing of 0.15 eV extrapolated to zero, and a dipole correction. Sites and saddles were run without spin, unless a test of each found a lower magnetic state. Each site and saddle is converged to 0.03 eV/Å on DFT's own forces, and each saddle's DFT curvature along its path is negative or nearly zero, unless a doubt says otherwise. Forces had an SCF tolerance of 1e-6 eV an atom, which is looser than the default. Each energy had the default, and the program's search for lower electronic states.", "PBEsol": "Converged in the same way at its own lattice constant (-0.2%), with a cutoff of 420 eV. Its points began at r²SCAN+rVV10's, and it had no search of its own for other sites or paths.", "RPBE": "Converged in the same way at its own lattice constant (+1.4%), with a cutoff of 420 eV. Its points began at r²SCAN+rVV10's, and it had no search of its own for other sites or paths.", "search": "The learned potential PET-MAD-S v1.6.0 and then PET-OMAD-S v1.0.0, corrected to this case's 12 r²SCAN+rVV10 points, proposed the structures. From 6 unlike places it found 2 sites and traced 2 paths between sites, and 4 exchanges with one surface atom, of which DFT followed the lowest if it came within about 0.6 eV of the hops. Every energy here is DFT's, but which sites a saddle joins, and the stability of each point in other directions, rest on that corrected potential. An exchange that DFT didn't follow can still end far below the adatom's lowest site.", "left_out": "The energies have no zero-point or thermal part, and no spin–orbit coupling. The cell is neutral, and the surface has no defects but those named."}, "known_errors": ["No measurement on a strained, capped, alloyed or partly covered metal was compared. Against 87 measured barriers on flat faces, mostly of metals, r²SCAN+rVV10's median error is 26% (0.08 eV), more often too high than too low, which misses our mark of 20%. Between cases that share an adatom or a substrate and differ by over 0.1 eV, it has the right order in 169 of 186 pairs, with a mean error of 47% of the mean difference. The measurements have errors too, and those of different laboratories sometimes differ severalfold. On the 67 that all three have, the median errors are 25% in r²SCAN+rVV10, 26% in PBEsol and 19% in RPBE.", "Against 26 measured adsorption energies of metal atoms, nearly all on metals, r²SCAN+rVV10's median error is 26% (0.53 eV; always guessing the measured median gives 15%), and it binds too strongly in 21. That misses our mark of 10%.", "A harder search from other starts, begun on another potential, was made for 24 random cases of this sort. It changed none of 31 barriers by over 0.03 eV, and 2 more had a value in only one of the searches. Rearranged structures are only met by chance, and it met one over 0.1 eV below the usual search's lowest in 1 of those cases. In one its lowest site was 1.6 eV (20%) higher.", "In 15 random cases on flat metals, two more layers with a finer k-mesh and more vacuum changed barriers by a mean of 0.01 eV (2% of their mean size) and at most 0.03 eV, and adsorption energies by a mean of 0.04 eV (1% or less of their mean size) and at most 0.14 eV. In 1 case the larger cell gave no barrier. In one more the two cells' lowest sites were unlike structures, 2.8 eV apart.", "In 11 random cases on flat metals, a wider cell changed barriers by a mean of 0.01 eV (3% of their mean size) and at most 0.07 eV, and adsorption energies by a mean of 0.04 eV (1% of their mean size) and at most 0.11 eV. In one more the two cells' lowest sites were unlike structures, 1.1 eV apart."], "meanings": "An adsorption energy is from the clean slab and the free atom, and is negative where the atom binds. A barrier for hopping is the highest saddle on the lowest route that was found from the adatom's lowest site to a copy of it, less that site's energy. A structure counts as rearranged, and not as a site, if an atom of the slab has left its place, or if the adatom lies over 2 Å below where it would touch the slab from above (by covalent radii).", "energies_eV": {"barrier for hopping, in the easiest direction": {"r²SCAN+rVV10": 0.269, "PBEsol": 0.256, "RPBE": 0.227}, "adsorption energy": {"r²SCAN+rVV10": -4.625, "PBEsol": -4.812, "RPBE": -3.665}}, "agreement_between_methods": ["The barrier for hopping spans 0.042 eV among these 3 methods, or 17% of their mean size.", "The adsorption energy spans 1.147 eV among these 3 methods, or 26% of their mean size.", "They agree on the sign of each energy that more than one of them gives."], "rates_per_second": {"about": "At 25, 100, 250 and 400 °C, for crossing one copy of that saddle from the site that its barrier counts from, by transition-state theory with no tunnelling or recrossing. Every method takes r²SCAN+rVV10's prefactors, which treat the adatom alone, on a held slab, as a quantum harmonic oscillator. The prefactors haven't been checked against measurements, and an error of 0.1 eV in a barrier changes a rate 49-fold at 25 °C and 5.6-fold at 400 °C.", "hopping, in the easiest direction": {"prefactor": "1.9e12, 1.9e12, 1.9e12, 1.9e12 (from vibrations of 2.3, 2.3 and 4.6 THz at the site, and 2.8 and 4.6 THz across the saddle)", "r²SCAN+rVV10": "5.3e7, 4.3e8, 4.8e9, 1.8e10", "PBEsol": "8.8e7, 6.5e8, 6.4e9, 2.3e10", "RPBE": "2.7e8, 1.6e9, 1.2e10, 3.7e10", "fastest_over_slowest": "5.1, 3.7, 2.5, 2.1"}}, "routes_in_r²SCAN+rVV10": {"barrier for hopping, in the easiest direction": "Routes of this height span the whole plane. On the corrected potential one of them has 2 moves, of 1.6 and 1.6 Å, and advances by (-1.4, -2.3) Å."}, "sites_and_saddles_in_r²SCAN+rVV10": {"lowest site": {"place": "an fcc hollow (above no atom of the second layer)", "nearest_neighbours_A": "3 Pt at 2.55", "height_over_the_clean_slab's_outermost_atom_A": 1.97, "most_displaced_atom_of_the_slab": "Pt, by 0.06 Å", "adatom's_Bader_charge_e": 0.0, "adatom's_Hirshfeld_moment_muB": 0.0, "change_in_the_work_function_eV": -0.51, "atoms_around_the_adatom_A": "Pt 0.00 0.00 0.00; Pt 0.00 1.61 -1.98; Pt -1.40 -0.81 -1.98; Pt 1.40 -0.81 -1.98; Pt -2.71 1.56 -1.96; Pt 2.71 1.56 -1.96; Pt 0.00 -3.13 -1.96"}, "saddle of the hop": {"energy_over_the_lowest_site_eV": 0.269, "place": "a bridge", "nearest_neighbours_A": "2 Pt at 2.50, 1 Pt at 2.87", "height_over_the_clean_slab's_outermost_atom_A": 1.97, "most_displaced_atom_of_the_slab": "Pt, by 0.15 Å", "adatom's_Bader_charge_e": -0.01, "adatom's_Hirshfeld_moment_muB": 0.0, "change_in_the_work_function_eV": -0.46, "adatom's_rough_share_of_the_motion_along_the_path": 0.92, "atoms_around_the_adatom_A": "Pt 0.00 0.00 0.00; Pt 1.44 0.07 -2.05; Pt -1.44 0.07 -2.05; Pt 0.00 -2.22 -1.82; Pt 0.00 2.39 -1.86; Pt 2.72 -2.28 -1.95; Pt -2.72 -2.28 -1.95; Pt 2.71 2.43 -1.96; Pt -2.71 2.43 -1.96"}, "other site 1": {"energy_over_the_lowest_site_eV": 0.158, "place": "an hcp hollow (above an atom of the second layer)", "nearest_neighbours_A": "3 Pt at 2.57", "height_over_the_clean_slab's_outermost_atom_A": 2.02, "most_displaced_atom_of_the_slab": "Pt, by 0.04 Å", "adatom's_Bader_charge_e": 0.01, "adatom's_Hirshfeld_moment_muB": 0.0, "change_in_the_work_function_eV": -0.51, "atoms_around_the_adatom_A": "Pt 0.00 0.00 0.00; Pt 1.38 0.80 -2.01; Pt -1.38 0.80 -2.01; Pt 0.00 -1.59 -2.01; Pt 0.00 3.13 -2.00; Pt 2.71 -1.57 -2.00; Pt -2.71 -1.57 -2.00"}}, "clean_surface": {"work_function_eV": {"r²SCAN+rVV10": 5.85, "PBEsol": 5.85, "RPBE": 5.57}, "top_layer's_d_band_centre_from_the_Fermi_level_eV": {"r²SCAN+rVV10": {"Pt": -2.4}}}, "free_atom": {"moment_muB": {"r²SCAN+rVV10": 2.0, "PBEsol": 2.0, "RPBE": 2.0}, "has_fractional_occupations_in": ["PBEsol"]}, "run_times": ["r²SCAN+rVV10 relaxation of a bulk metal in the DFT code (2 atoms): 12 s on 8 vCPUs (AMD EPYC).", "r²SCAN+rVV10 relaxation of a clean slab (80 atoms): 767 s on 16 vCPUs (AMD EPYC).", "search for sites and paths on the learned potential PET-MAD-S v1.6.0 (81 atoms): 222 s on 8 vCPUs (AMD EPYC).", "r²SCAN+rVV10 single points that steer the search in the DFT code, 3 runs (81 atoms): 489 to 591 s each on 16 vCPUs (AMD EPYC 9755, Intel Xeon 6975P-C).", "search for sites and paths on the learned potential PET-OMAD-S v1.0.0, corrected to the DFT points so far, 2 runs (81 atoms): 140 to 212 s each on 8 vCPUs (AMD EPYC).", "r²SCAN+rVV10 points that settle a minimum, and its search for lower states, in the DFT code, 2 runs (81 atoms): 1,266 to 1,703 s each on 16 vCPUs (Intel Xeon 6975P-C).", "r²SCAN+rVV10 points that settle a saddle, and its search for lower states, in the DFT code (81 atoms): 2,102 s on 16 vCPUs (AMD EPYC 9755).", "r²SCAN+rVV10 single point of a clean slab, with the search for lower states, in the DFT code (80 atoms): 1,127 s on 16 vCPUs (AMD EPYC).", "r²SCAN+rVV10 states of a free atom in the DFT code (1 atoms): 323 s on 8 vCPUs (AMD EPYC).", "r²SCAN+rVV10 single points for the adatom's vibrations in the DFT code, 2 runs (81 atoms): 447 to 2,282 s each on 16 vCPUs (Intel Xeon, Intel Xeon 6975P-C).", "PBEsol relaxation of a bulk metal in the DFT code (2 atoms): 8 s on 8 vCPUs (AMD EPYC).", "PBEsol relaxation of a clean slab, 2 runs (80 atoms): 22 to 273 s each on 16 vCPUs (AMD EPYC).", "PBEsol single point of a clean slab, with the search for lower states, in the DFT code (80 atoms): 273 s on 16 vCPUs (AMD EPYC).", "PBEsol states of a free atom in the DFT code (1 atoms): 16 s on 8 vCPUs (AMD EPYC).", "PBEsol points that settle a minimum, and its search for lower states, in the DFT code, 2 runs (81 atoms): 262 to 698 s each on 16 vCPUs (AMD EPYC, Intel Xeon).", "PBEsol points that settle a saddle, and its search for lower states, in the DFT code (81 atoms): 449 s on 16 vCPUs (Intel Xeon).", "RPBE relaxation of a bulk metal in the DFT code (2 atoms): 8 s on 8 vCPUs (AMD EPYC).", "RPBE relaxation of a clean slab, 2 runs (80 atoms): 22 to 279 s each on 16 vCPUs (AMD EPYC).", "RPBE single point of a clean slab, with the search for lower states, in the DFT code (80 atoms): 388 s on 16 vCPUs (AMD EPYC).", "RPBE states of a free atom in the DFT code (1 atoms): 24 s on 8 vCPUs (AMD EPYC).", "RPBE points that settle a minimum, and its search for lower states, in the DFT code, 2 runs (81 atoms): 496 to 764 s each on 16 vCPUs (AMD EPYC, Intel Xeon).", "RPBE points that settle a saddle, and its search for lower states, in the DFT code (81 atoms): 640 s on 16 vCPUs (AMD EPYC 9755)."]}